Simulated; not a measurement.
{"formula": "K4CeDy3S8", "space_group": "R-3m", "property": "band gap", "method": {"name": "HSE06, without phonons or spin–orbit coupling", "program": "our DFT code", "known_error": "We have no test on such magnets, and in our tests on 44 magnetic insulators of 3d metals HSE06 missed the measured gap by 0.7 eV on average."}, "notes": ["Whether the gap is direct is left open, since the calculated cell is nearly 4 copies of a smaller one, whose bands it folds together.", "Real 4f levels can lie within the gap, and absorb light below it.", "The remaining notes are on the crystal's structure and ground state.", "Dy is calculated as trivalent, with its 4f electrons held in the core, so their moment and levels are left out. Its PAW file is pslibrary's, regenerated with an added f projector that was set by agreement with VASP.", "r²SCAN leaves the 4f electron of trivalent Ce at the Fermi level, which can make an insulator a metal. A partly filled 4f shell has several states in r²SCAN, and a calculation can end in one that is up to 0.1 eV per atom above the lowest.", "r²SCAN+rVV10 can choose the wrong magnetic order, or give one to a crystal that really has none."], "caution": "The crystal's structure or ground state is in some doubt; see the notes after the results.", "structure": {"cell": {"a": 8.133, "c": 21.796}, "sites": [["K", "3a", 0, 0, 0], ["K", "9e", 0.5, 0, 0], ["Ce", "3b", 0, 0, 0.5], ["Dy", "9d", 0.5, 0, 0.5], ["S", "6c", 0, 0, 0.2344], ["S", "18h", 0.1621, 0.8379, 0.0979]], "relaxed_in": "r²SCAN+rVV10", "starting_structure": "a calculated one from the Alexandria database"}, "values": {"band_gap_eV": 2.81, "gap_type": null, "least_direct_gap_eV": null}, "ground_state": {"method": "r²SCAN+rVV10", "program": "our DFT code", "energy_above_hull_meV_per_atom": 6, "band_gap_eV": 0.66, "magnetic_order_without_the_4f_moments_of_Dy": "ferromagnetic", "kind_of_order_is_decided_in_this_method": false}, "notes_on_the_results": {"notes": ["The remaining notes are on the crystal's structure and ground state.", "The magnetic order is undecided, since the lowest states are too close to rank with confidence."]}, "run_times": {"this_property": ["Our DFT code, HSE06 single point with band energies (16 atoms, 16 k-points, bands at 4 k-points, spin-polarised): 2.0 min on 16 vCPUs (AMD EPYC)."]}}